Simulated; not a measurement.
{"formula": "Mg3SnN", "space_group": "Pm-3m", "property": "orbital make-up of the electronic states", "method": {"name": "r²SCAN, with Löwdin's projections of the states", "program": "our DFT code", "known_error": "In our tests on 61 crystals, our DFT code and VASP agreed within 0.05 eV on a centre and 1 point on a share nine times in ten, but another choice of orbitals often changes a share by 10 to 60% of itself, and typically moves a centre by 0.1 eV, or by 0.3 for an early metal's d and 0.7 for a metal's p."}, "notes": ["Our DFT code projects the states on free atoms' orbitals, made orthogonal by Löwdin's method, and our own script averages over energy, so counts and shares are approximate.", "A shell's centre is the mean energy of the middle 80% of its filled states, over all its element's atoms, and its marks are the means around their 10% and 90% points. Its count includes its share of the bonds, so a formally empty shell has one too.", "What a shell has below the lowest energy that is counted, as in the 2s bands of N, O and F, is left out, so its count can be short.", "Energies are from the Fermi level, and states are counted down to −12 eV, or −17 for Sn 5s. A shell may have gaps between its marks, so its centre is a mean and needn't be a level. Weight in a distant band can pull a mark far out, and the centre too.", "Densities of states are of both spins, and are converged to about 5%, except beside narrow peaks and in dips. Those at the Fermi level are averaged over about 0.1 eV, so beside a steep edge they take in its tail.", "The rest of the states lies in shells that aren't named, such as most elements' outer s, or in no orbital, as between the atoms. Most metals' empty p shells aren't projected on, so their neighbours' counts and shares take in part of that weight.", "These states are calculated without spin–orbit coupling, which would split Sn 5p."], "values": {"filled_shells": {"Sn 5s": {"electrons_per_atom": 1.8, "centre_eV": -7.49, "lower_mark_eV": -8.6, "upper_mark_eV": -3.3}, "Sn 5p": {"electrons_per_atom": 4.1, "centre_eV": -2.22, "lower_mark_eV": -4.9, "upper_mark_eV": -0.3}, "N 2p": {"electrons_per_atom": 5.0, "centre_eV": -3.17, "lower_mark_eV": -4.8, "upper_mark_eV": -1.0}}, "states_at_the_fermi_level_per_eV_per_atom": 0.58, "mean_states_per_eV_per_atom_in_ranges_from_the_fermi_level": {"−1.5 to 0 eV": 0.36, "−0.3 to 0 eV": 0.4, "0 to 0.3 eV": 0.53, "0 to 1.5 eV": 0.13}, "shares_at_the_fermi_level_percent": {"Sn 5p": 75, "N 2p": 16, "Sn 5s": 1, "the rest": 8}, "states_at_the_fermi_level_per_eV_per_atom_of_its_element": {"Sn 5s": 0.025, "Sn 5p": 2.18, "N 2p": 0.46}}, "structure": {"cell": {"a": 4.359}, "sites": [["Mg", "3c", 0, 0.5, 0.5], ["Sn", "1a", 0, 0, 0], ["N", "1b", 0.5, 0.5, 0.5]], "relaxed_in": "r²SCAN", "starting_structure": "a calculated one from the Alexandria database"}, "ground_state": {"method": "r²SCAN", "program": "our DFT code", "energy_above_hull_meV_per_atom": 91, "magnetic_order": "none"}, "notes_on_the_results": {"notes": ["Within 1.5 eV of the Fermi level the density of states, per eV and atom and averaged over about 0.1 eV, is highest (0.66) at +0.05 eV. It stays above half of that from −0.23 to +0.28 eV. Unaveraged, it is under 0.002, as in a gap or a very light band, from about +0.74 to +1.29 eV."]}, "run_times": {"this_property": ["Our DFT code, r²SCAN single point with density of states (5 atoms, 8×8×8 k-mesh, 15×15×15 k-mesh for the density of states): 9 s on 4 vCPUs (AMD EPYC)."]}}